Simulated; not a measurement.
{"formula": "Mg2AgGe2", "space_group": "P4/mbm", "property": "electric field gradients and quadrupole couplings", "method": {"name": "r²SCAN", "program": "dft", "known_error": "In our tests on 74 crystals, 83 quadrupole couplings of various elements lay typically 10% from the measured ones, and within 25% four times in five, though small ones can be far off."}, "notes": ["The gradients are for atoms at rest. Vzz is the tensor's principal value of largest size. A coupling is the size of eQVzz/h, for the isotope's tabulated quadrupole moment Q (Stone, IAEA, INDC(NDS)-0833, 2021)."], "caution": "Some of these results are doubtful; see the notes after them.", "values": {"sites": {"Mg": {"Vzz_1e21_V_per_m2": 0.74, "asymmetry": 0.27, "Vzz_axis": "at right angles to c", "isotope": "25Mg", "quadrupole_coupling_size_MHz": 3.56, "highest_NQR_line_MHz": 1.05}, "Ag": {"Vzz_1e21_V_per_m2": 10.6, "asymmetry": 0.0}, "Ge": {"Vzz_1e21_V_per_m2": -2.43, "asymmetry": 0.11, "isotope": "73Ge", "quadrupole_coupling_size_MHz": 11.5, "highest_NQR_line_MHz": 1.91}}}, "structure": {"cell": {"a": 6.913, "c": 4.001}, "sites": [["Mg", "4g", 0.175, 0.675, 0], ["Ag", "2b", 0, 0, 0.5], ["Ge", "4h", 0.3726, 0.8726, 0.5]], "relaxed_in": "r²SCAN", "starting_structure": "a calculated one from the Alexandria database"}, "ground_state": {"method": "r²SCAN", "program": "dft", "energy_above_hull_meV_per_atom": 130, "magnetic_order": "none"}, "notes_on_the_results": {"notes": ["At Ag and Ge, a coarser mesh of k-points may change the gradient by up to a quarter, or by 0.04 × 10²¹ V/m² where it is small."]}, "run_times": {"this_property": ["r²SCAN single point with electric field gradients (10 atoms, 2,106 k-points): 15 s on 16 vCPUs (AMD EPYC).", "r²SCAN single point with electric field gradients (10 atoms, 980 k-points): 24 s on 4 vCPUs (AMD EPYC).", "Together these used 5.6 vCPU-minutes."]}}